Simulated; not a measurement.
{"formula": "Cu2Ti3O8", "space_group": "C2/m", "property": "Raman spectrum", "method": {"name": "harmonic modes at Γ, from force constants by displacements in r²SCAN, and Raman tensors by perturbation theory in PBEsol, with Placzek's formula for a powder's areas at 532 nm and 300 K, off resonance", "program": "The DFT code, with our own scripts for the modes, their symmetries and their areas", "known_error": "In our tests on 11 magnets with a gap, ten of them with a U, half of 62 measured Raman lines were met within 1.2%, and nine in ten within 3.8%."}, "notes": ["Strongest means of largest area. Widths aren't calculated, and a narrow line may stand taller.", "At third order the DFT code takes a magnet only in a GGA without a U, whose gap is usually far too narrow, and the response may then be several times too large. So the lines' areas, the permittivity and any longitudinal frequency are unsettled, and nothing that rests on them counts as a value.", "Only a few kinds of bond are examined in naming a mode's motion, so it may also stretch others.", "Scattering by magnons is left out.", "The remaining notes are on the crystal's structure and ground state.", "r²SCAN can choose the wrong magnetic order, or give one to a crystal that really has none."], "caution": "Some of these results are doubtful; see the notes after them.", "values": {"lines_allowed_by_symmetry": 18, "strongest_line_cm-1": null, "strongest_line_percent_of_area": null, "strongest_line_efficiency_1e-9_per_cm_per_sr": null, "total_efficiency_1e-9_per_cm_per_sr": null, "lines": [{"frequency_cm-1": 82, "symmetry": "Bg", "area_percent_of_strongest": null, "kinetic_energy_and_motion": "Ti 92%"}, {"frequency_cm-1": 141, "symmetry": "Ag", "area_percent_of_strongest": null, "kinetic_energy_and_motion": "Cu 99%"}, {"frequency_cm-1": 186, "symmetry": "Bg", "area_percent_of_strongest": null, "kinetic_energy_and_motion": "Ti 63%, Cu 34%"}, {"frequency_cm-1": 193, "symmetry": "Ag", "area_percent_of_strongest": null, "kinetic_energy_and_motion": "Cu 85%"}, {"frequency_cm-1": 232, "symmetry": "Ag", "area_percent_of_strongest": null, "kinetic_energy_and_motion": "O 87%"}, {"frequency_cm-1": 248, "symmetry": "Bg", "area_percent_of_strongest": null, "kinetic_energy_and_motion": "O 92%"}, {"frequency_cm-1": 297, "symmetry": "Bg", "area_percent_of_strongest": null, "kinetic_energy_and_motion": "Cu 57%, Ti 38%"}, {"frequency_cm-1": 392, "symmetry": "Bg", "area_percent_of_strongest": null, "kinetic_energy_and_motion": "O 99%; stretches Ti–O"}, {"frequency_cm-1": 399, "symmetry": "Ag", "area_percent_of_strongest": null, "kinetic_energy_and_motion": "O 98%"}, {"frequency_cm-1": 434, "symmetry": "Bg", "area_percent_of_strongest": null, "kinetic_energy_and_motion": "O 100%; stretches Ti–O"}, {"frequency_cm-1": 441, "symmetry": "Ag", "area_percent_of_strongest": null, "kinetic_energy_and_motion": "O 57%, Ti 42%"}, {"frequency_cm-1": 456, "symmetry": "Bg", "area_percent_of_strongest": null, "kinetic_energy_and_motion": "O 98%; stretches Ti–O"}, {"frequency_cm-1": 493, "symmetry": "Ag", "area_percent_of_strongest": null, "kinetic_energy_and_motion": "O 95%"}, {"frequency_cm-1": 555, "symmetry": "Ag", "area_percent_of_strongest": null, "kinetic_energy_and_motion": "O 74%, Ti 26%"}, {"frequency_cm-1": 561, "symmetry": "Bg", "area_percent_of_strongest": null, "kinetic_energy_and_motion": "O 99%; stretches Ti–O and Cu–O"}, {"frequency_cm-1": 606, "symmetry": "Ag", "area_percent_of_strongest": null, "kinetic_energy_and_motion": "O 83%, Ti 17%; stretches Ti–O"}, {"frequency_cm-1": 665, "symmetry": "Ag", "area_percent_of_strongest": null, "kinetic_energy_and_motion": "O 99%; stretches Ti–O"}, {"frequency_cm-1": 700, "symmetry": "Ag", "area_percent_of_strongest": null, "kinetic_energy_and_motion": "O 91%; stretches Ti–O and Cu–O"}], "optical_modes_by_where_symmetry_allows_them": {"Raman": "10Ag + 8Bg", "infrared": "7Au + 11Bu"}, "mean_electronic_permittivity_in_PBEsol": null}, "structure": {"cell": {"a": 9.652, "b": 5.802, "c": 5.111, "beta": 99.85}, "sites": [["Cu", "4i", 0.2796, 0, 0.9474], ["Ti", "2a", 0, 0, 0], ["Ti", "4h", 0, 0.263, 0.5], ["O", "4i", 0.099, 0, 0.3549], ["O", "4i", 0.3956, 0, 0.62], ["O", "8j", 0.1223, 0.2313, 0.8633]], "relaxed_in": "r²SCAN", "starting_structure": "a calculated one from the Open Quantum Materials Database"}, "ground_state": {"method": "r²SCAN", "program": "dft", "energy_above_hull_meV_per_atom": 92, "magnetic_order": "antiferromagnetic"}, "notes_on_the_results": {"notes": ["By the unsettled areas, the line of largest area, at 193 cm⁻¹ and of symmetry Ag, has an efficiency of 23145 × 10⁻⁹ per cm and steradian, and 28% of the area of all the lines. Together, they have 81417 × 10⁻⁹ per cm and steradian.", "In the vibration at 193 cm⁻¹, with the largest move of an atom taken as 0.1 Å, the first-order changes of length include −0.05 to +0.06 Å for Cu–O (1.99 to 2.17 Å long, and changing most at 2.17).", "For the three strongest lines by the unsettled areas, the sites with at least 15% of the kinetic energy are: Cu (85%) in the Ag line at 193 cm⁻¹; Cu (99%) in the Ag line at 141 cm⁻¹; O3 (80%) in the Ag line at 399 cm⁻¹. An element's sites are numbered in the structure's order.", "With a least direct gap of only 0.63 eV in PBEsol, the Raman strengths are rough, and in our test a gap of 1.2 eV gave ZnO the wrong strongest line. They grow fast as a gap narrows, so any error in the gap shows in them, and a laser of 2.33 eV that is near the real gap, or above it, gives other strengths, by resonance.", "A separate calculation of its harmonic spectrum, by frozen waves, found no imaginary mode at its own wavevectors.", "The remaining notes are on the crystal's structure and ground state.", "Without a U, the gap in r²SCAN of a compound with moments on an open d shell can be several times too narrow."]}, "run_times": {"this_property": ["r²SCAN finite-difference Γ-point phonons with their ground state (13 atoms, 180 k-points, spin-polarised): 7.1 min on 16 vCPUs (AMD EPYC).", "PBEsol single point (13 atoms, 64 k-points, spin-polarised): 19 s on 4 vCPUs (Intel Xeon).", "PBEsol single point (13 atoms, 288 k-points, spin-polarised): 24 s on 16 vCPUs (Intel Xeon).", "PBEsol DFPT Raman tensors and χ⁽²⁾ with their ground state (13 atoms, 80 k-points, 8×8×8 k-mesh for the field's response in a reduced basis, spin-polarised): 65 min on 16 vCPUs (Intel Xeon).", "PBEsol single point with band energies, 3 runs (13 atoms, 288 k-points, spin-polarised): from 18 s (bands at 15 k-points) to 60 s (bands at 273 k-points) on 16 vCPUs (Intel Xeon), summing to 1.7 min.", "Together these used 20 vCPU-hours."]}}